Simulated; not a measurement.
{"formula": "K2Cd(SeO3)2", "space_group": "R-3m", "property": "point defect", "of": {"defect": "interstitial H"}, "method": {"name": "DD-RSH-CAM supercell at one k-point, with the atoms held where r²SCAN left them after a search in PBEsol, and corrected for its size", "program": "VASP 6.6.1, with our DFT code for the band gap and the permittivities, and pydefect 0.10.1 for the correction"}, "notes": ["Charges from +1 to −1 were calculated, in a supercell of 66 atoms whose images lie 10.7 Å apart. There, at one mean-value k-point, away from Γ, VASP relaxed ten defect structures with PBEsol, and then, with r²SCAN, the best at each charge that the defect held. A relaxation stops, often at its first step in the second functional, once it is predicted to gain under 4 meV more in the first or 8 meV in the second, and that gain is counted. One that runs out of steps may have up to 50 meV left. The size correction (after Kumagai and Oba) uses a static permittivity of 5.0 to 10.4 by axis.", "VASP then ran DD-RSH-CAM on four of the defect's structures and on the perfect cell, with the atoms held. Those are the states that were stable in r²SCAN or might become so, and the hybrid hasn't tested any other charge. The valence-band top is the perfect cell's highest level, moved by r²SCAN's step from its k-point to the true top, and the gap of 7.6 eV is DD-RSH-CAM's by our DFT code. DD-RSH-CAM's share of exact exchange falls from 100% at short range to 33% at long range, which is the inverse of the crystal's electronic permittivity, and is half way between at 0.3 Å.", "Only its likeliest places were calculated, so a lower one may have been missed. Only the nearest neighbours are listed, so longer bonds may be left out.", "In our tests on nine oxides of Zn, Cd or main-group metals, DD-RSH-CAM's gap was always wider than the measured one, by 0.7 eV on average. So this gap may be too wide, and levels may lie nearer one edge or both than is given.", "The remaining notes are on the crystal's structure and ground state.", "The gap in r²SCAN is typically 20 to 30% too narrow, by our tests."], "caution": "Some of these results are doubtful; see the notes after them.", "structure": {"cell": {"a": 5.699, "c": 18.914}, "sites": [["K", "6c", 0, 0, 0.196], ["Cd", "3a", 0, 0, 0], ["Se", "6c", 0, 0, 0.3762], ["O", "18h", 0.1561, 0.8439, 0.5861]], "relaxed_in": "r²SCAN", "starting_structure": "a measured one from the Crystallography Open Database"}, "values": {"host_band_gap_eV": 7.55, "stable_charges": [1, -1], "transition_levels": [{"charges": "+1/-1", "above_valence_band_eV": 4.79, "below_conduction_band_eV": 2.77}]}, "ground_state": {"method": "r²SCAN", "program": "our DFT code", "energy_above_hull_meV_per_atom": 0, "magnetic_order": "none"}, "notes_on_the_results": {"notes": ["As the Fermi level rises through the gap, the defect's charge goes from +1 to −1. (+1/−1) lies 4.79 eV above the valence-band top and 2.77 eV below the conduction-band bottom. It takes more than one electron at once (negative U), and there the charge 0 lies 0.19 eV higher.", "Counting from the valence-band top, the study from r²SCAN's energies, in HSE06's gap of 5.5 eV, has (+1/−1) at 3.38 eV. That puts (+1/−1) 2.09 eV below HSE06's conduction-band bottom.", "At a charge of +1, it has 1 O at 1.10 Å, and one O atom has moved 0.8 Å towards it. At a charge of −1, it has 1 O at 0.97 Å, and one Se atom has moved 0.7 Å away from it.", "At a charge of −1, DD-RSH-CAM leaves a force of 1.8 eV/Å, net of any in the perfect cell, on an atom, so that state might gain up to some tenths of an eV by relaxing.", "In r²SCAN the lowest state at a charge of −1 came from the proton's own structure, and lies 0.72 eV below the best from the other starting structures."], "on_the_method": {"known_error": "This sort of defect wasn't checked systematically, but donors' levels deeper than 0.1 eV were 0.4 eV from measured ones on average, and anion vacancies' 0.2 eV."}}, "run_times": {"this_property": ["Our DFT code, r²SCAN DFPT permittivity and Born charges with their ground state (11 atoms, 4×4×4 k-mesh, further k-points of its own for the field's response): 10 s on 16 vCPUs (Intel Xeon).", "Our DFT code, RPA@r²SCAN dielectric matrix at one q-point with its ground state (11 atoms, 4 k-points, 740 empty bands, 150 eV screening cutoff): 10 s on 16 vCPUs (Intel Xeon).", "Our DFT code, DD-RSH-CAM single point (11 atoms, 36 k-points): 19 s on 16 vCPUs (Intel Xeon).", "Our DFT code, DD-RSH-CAM's screened stand-in single point with band energies (11 atoms, 36 k-points, bands at 3 k-points): 37 s on 16 vCPUs (Intel Xeon).", "Our DFT code, r²SCAN single point (11 atoms, 4×4×4 k-mesh): 6 s on 4 vCPUs (Intel Xeon).", "Our DFT code, HSE06 single point with band energies (11 atoms, 36 k-points, bands at 3 k-points): 32 s on 16 vCPUs (Intel Xeon).", "Our DFT code, r²SCAN single point with band energies (11 atoms, 100 k-points, bands at 4 k-points): 9 s on 4 vCPUs (Intel Xeon).", "Our DFT code, r²SCAN DFPT Γ-point phonons, permittivity and Born charges with their ground state (11 atoms, 4×4×4 k-mesh, further k-points of its own for the field's response): 27 s on 16 vCPUs (Intel Xeon).", "pydefect, finite-size charge corrections, 14 runs: 2 to 3 s each on 4 vCPUs, summing to 29 s.", "Its runs, timed or not, include those on the perfect crystal, and the semilocal search for the defect's structures."]}}